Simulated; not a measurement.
{"material": "amorphous Y₀.₆Dy₀.₄O₁.₂₉N₀.₁₄ on GaN", "family": "amorphous insulators on GaN and silicon carbide", "design": {"channel": "GaN", "host": "Y", "guest": "Dy", "share": 0.4, "nitrogen": 0.1}, "what": "one periodic stack of partly crystallised Y₀.₆Dy₀.₄O₁.₂₉N₀.₁₄ and GaN(0001), with two interfaces", "formula": "Dy17Ga120Y26H18N127O63", "method": "Quenched from the melt with the learned potential PET-MAD, and partly relaxed in r²SCAN (our DFT code) with the channel's inner planes held. The barriers use this stack's line-up, HSE06 edges for the channel, and dielectric-dependent PBE0 edges for the vibrating glass. The channel is two mirrored halves, whose backs are capped with hydrogen and face each other across a gap.", "check_against_measurements": {"summary": "Barriers for holes were compared with 18 photoemission values from three groups, mostly of simple oxides on GaN. A change of insulator within one group's values was 0.63 eV off, against 1.03 eV for predicting no change, but among the metal oxides alone it was hardly better than predicting no change. Barriers for electrons failed the same check (1.6 eV off, no better than no change), and oxynitrides, the interface's own dipole and the other properties are unchecked.", "properties": {"barrier for holes": {"bar": "missed, with an error in a change of 0.63 eV, where 0.5 was allowed and predicting no change gives 1.03", "least_change_taken_as_resolved": "0.65 eV"}}, "failed": {"barrier for electrons": "an error in a change of 1.63 eV, against a bar of 0.50 and 1.60 for predicting no change"}}, "known_limit": "Against 12 measured cases on GaN and SiC, ten of this method's conduction edges were within about 0.8 eV, as often high as low. MgO's was about 3 eV too low, and that of an oxide of Al and Ti 1.5 eV too high. So a change in the barrier for electrons between insulators was no better than predicting none. Where our DFT code holds a lanthanide's 4f shell in the core, it uses pslibrary's PAW files with an added f projector. That projector was set by agreement with VASP, so a repeat in VASP isn't wholly independent.", "caveats": ["The learned potential treated Dy as Y. DFT has Dy with its 4f shell in the core, so the edges leave out any 4f levels.", "By our own rule, a cell is partly crystallised if its cations' strongest Bragg peak is over half a perfect crystal's. Glassy ones have 0.15 to 0.4 of it, and some lie between.", "The hybrid's gaps of these glasses can miss those of real films by about 2 eV either way. Silica's is 9.9 eV against a measured 8.9 (Afanas'ev and Stesmans, 2000), and MgO's barriers on GaN are 2.3 eV for holes and 0.1 for electrons, against a measured 1.2 and 2.8 (Supardan and colleagues, 2019)."], "quench_ps": 13.8, "partly_crystallised": true, "strongest_bragg_peak_of_the_cations": 0.609, "barriers_ev": {"electrons": 0.996, "holes": -0.059}, "r2scan_gap_at_one_k_point_ev": 1.783, "largest_force_left_ev_angstrom": 0.108, "structure_from_learned_potential": {"lattice_angstrom": [[9.567, 5.524, 0.0], [-9.567, 5.524, 0.0], [0.0, 0.0, 46.258]], "sites_fractional": [["Ga", 0.9974, 0.4998, 0.6077], ["Ga", 0.1596, 0.8217, 0.6072], ["Ga", 0.0074, 0.007, 0.6072], ["Ga", 0.1668, 0.3367, 0.5973], ["Ga", 0.3417, 0.6694, 0.6058], ["Ga", 0.3389, 0.1648, 0.6061], ["Ga", 0.4916, 0.4858, 0.61], ["Ga", 0.6665, 0.8344, 0.6081], ["Ga", 0.4964, 0.9966, 0.6051], ["Ga", 0.6744, 0.3404, 0.6078], ["Ga", 0.828, 0.6743, 0.6072], ["Ga", 0.8286, 0.1613, 0.6086], ["N", 0.1682, 0.6606, 0.5929], ["N", 0.3259, 0.9927, 0.5925], ["N", 0.1734, 0.1714, 0.5921], ["N", 0.3358, 0.5005, 0.5916], ["N", 0.5041, 0.8347, 0.5916], ["N", 0.5039, 0.3303, 0.5926], ["N", 0.6554, 0.6612, 0.5939], ["N", 0.836, 0.0, 0.5937], ["N", 0.6672, 0.1686, 0.5937], ["N", 0.8371, 0.5089, 0.5931], ["N", 0.0007, 0.8367, 0.5934], ["N", 0.9947, 0.3301, 0.5934], ["Ga", 0.1669, 0.666, 0.5507], ["Ga", 0.332, 0.9985, 0.5504], ["Ga", 0.1675, 0.1649, 0.5493], ["Ga", 0.3368, 0.5026, 0.5494], ["Ga", 0.5013, 0.8338, 0.55], ["Ga", 0.5011, 0.3337, 0.5508], ["Ga", 0.6647, 0.6659, 0.5514], ["Ga", 0.8332, 0.9996, 0.5511], ["Ga", 0.6667, 0.1675, 0.551], ["Ga", 0.8334, 0.5015, 0.5509], ["Ga", 0.0001, 0.8333, 0.5509], ["Ga", 0.9965, 0.3329, 0.5498], ["N", 0.0, 0.5, 0.5366], ["N", 0.1667, 0.8333, 0.5366], ["N", 0.0, 0.0, 0.5366], ["N", 0.1667, 0.3333, 0.5366], ["N", 0.3333, 0.6667, 0.5366], ["N", 0.3333, 0.1667, 0.5366], ["N", 0.5, 0.5, 0.5366], ["N", 0.6667, 0.8333, 0.5366], ["N", 0.5, 0.0, 0.5366], ["N", 0.6667, 0.3333, 0.5366], ["N", 0.8333, 0.6667, 0.5366], ["N", 0.8333, 0.1667, 0.5366], ["Ga", 0.0, 0.5, 0.4943], ["Ga", 0.1667, 0.8333, 0.4943], ["Ga", 0.0, 0.0, 0.4943], ["Ga", 0.1667, 0.3333, 0.4943], ["Ga", 0.3333, 0.6667, 0.4943], ["Ga", 0.3333, 0.1667, 0.4943], ["Ga", 0.5, 0.5, 0.4943], ["Ga", 0.6667, 0.8333, 0.4943], ["Ga", 0.5, 0.0, 0.4943], ["Ga", 0.6667, 0.3333, 0.4943], ["Ga", 0.8333, 0.6667, 0.4943], ["Ga", 0.8333, 0.1667, 0.4943], ["N", 0.1667, 0.6667, 0.4804], ["N", 0.3333, 1.0, 0.4804], ["N", 0.1667, 0.1667, 0.4804], ["N", 0.3333, 0.5, 0.4804], ["N", 0.5, 0.8333, 0.4804], ["N", 0.5, 0.3333, 0.4804], ["N", 0.6667, 0.6667, 0.4804], ["N", 0.8333, 1.0, 0.4804], ["N", 0.6667, 0.1667, 0.4804], ["N", 0.8333, 0.5, 0.4804], ["N", 0.0, 0.8333, 0.4804], ["N", 1.0, 0.3333, 0.4804], ["Ga", 0.1667, 0.6667, 0.4381], ["Ga", 0.3333, 1.0, 0.4381], ["Ga", 0.1667, 0.1667, 0.4381], ["Ga", 0.3333, 0.5, 0.4381], ["Ga", 0.5, 0.8333, 0.4381], ["Ga", 0.5, 0.3333, 0.4381], ["Ga", 0.6667, 0.6667, 0.4381], ["Ga", 0.8333, 1.0, 0.4381], ["Ga", 0.6667, 0.1667, 0.4381], ["Ga", 0.8333, 0.5, 0.4381], ["Ga", 0.0, 0.8333, 0.4381], ["Ga", 1.0, 0.3333, 0.4381], ["N", 0.0, 0.5, 0.4243], ["N", 0.1667, 0.8333, 0.4243], ["N", 0.0, 0.0, 0.4243], ["N", 0.1667, 0.3333, 0.4243], ["N", 0.3333, 0.6667, 0.4243], ["N", 0.3333, 0.1667, 0.4243], ["N", 0.5, 0.5, 0.4243], ["N", 0.6667, 0.8333, 0.4243], ["N", 0.5, 0.0, 0.4243], ["N", 0.6667, 0.3333, 0.4243], ["N", 0.8333, 0.6667, 0.4243], ["N", 0.8333, 0.1667, 0.4243], ["Ga", 0.0, 0.5, 0.382], ["Ga", 0.1667, 0.8333, 0.382], ["Ga", 0.0, 0.0, 0.382], ["Ga", 0.1667, 0.3333, 0.382], ["Ga", 0.3333, 0.6667, 0.382], ["Ga", 0.3333, 0.1667, 0.382], ["Ga", 0.5, 0.5, 0.382], ["Ga", 0.6667, 0.8333, 0.382], ["Ga", 0.5, 0.0, 0.382], ["Ga", 0.6667, 0.3333, 0.382], ["Ga", 0.8333, 0.6667, 0.382], ["Ga", 0.8333, 0.1667, 0.382], ["N", 0.1667, 0.6667, 0.3681], ["N", 0.3333, 1.0, 0.3681], ["N", 0.1667, 0.1667, 0.3681], ["N", 0.3333, 0.5, 0.3681], ["N", 0.5, 0.8333, 0.3681], ["N", 0.5, 0.3333, 0.3681], ["N", 0.6667, 0.6667, 0.3681], ["N", 0.8333, 1.0, 0.3681], ["N", 0.6667, 0.1667, 0.3681], ["N", 0.8333, 0.5, 0.3681], ["N", 0.0, 0.8333, 0.3681], ["N", 1.0, 0.3333, 0.3681], ["H", 0.3333, 1.0, 0.3461], ["H", 0.1667, 0.1667, 0.3461], ["H", 0.3333, 0.5, 0.3461], ["H", 0.5, 0.8333, 0.3461], ["H", 0.6667, 0.6667, 0.3461], ["H", 0.6667, 0.1667, 0.3461], ["H", 0.8333, 0.5, 0.3461], ["H", 0.0, 0.8333, 0.3461], ["H", 1.0, 0.3333, 0.3461], ["Ga", 0.9997, 0.5044, 0.0091], ["Ga", 0.1758, 0.8517, 0.9968], ["Ga", 0.9884, 0.9962, 0.9989], ["Ga", 0.1674, 0.3341, 0.997], ["Ga", 0.3244, 0.6642, 0.999], ["Ga", 0.3352, 0.1796, 0.9998], ["Ga", 0.5083, 0.5114, 0.9989], ["Ga", 0.6606, 0.8387, 0.0077], ["Ga", 0.5064, 0.9955, 0.9971], ["Ga", 0.6634, 0.333, 0.9975], ["Ga", 0.8417, 0.6699, 0.9985], ["Ga", 0.8347, 0.1757, 0.001], ["N", 0.1652, 0.6771, 0.0136], ["N", 0.3439, 0.0115, 0.0122], ["N", 0.1567, 0.1645, 0.013], ["N", 0.3338, 0.5005, 0.0121], ["N", 0.4877, 0.8248, 0.0161], ["N", 0.5071, 0.3452, 0.0138], ["N", 0.6768, 0.6761, 0.0142], ["N", 0.8296, 0.0065, 0.0151], ["N", 0.6648, 0.1694, 0.0134], ["N", 0.8288, 0.4982, 0.0142], ["N", 0.0042, 0.8383, 0.0129], ["N", 0.0063, 0.3397, 0.015], ["Ga", 0.1692, 0.671, 0.0567], ["Ga", 0.3354, 0.002, 0.0548], ["Ga", 0.1653, 0.1664, 0.0553], ["Ga", 0.3332, 0.4995, 0.0551], ["Ga", 0.4971, 0.8328, 0.0576], ["Ga", 0.5013, 0.3347, 0.0557], ["Ga", 0.6678, 0.6659, 0.0566], ["Ga", 0.8349, 0.002, 0.0572], ["Ga", 0.6655, 0.1669, 0.0555], ["Ga", 0.8298, 0.499, 0.0569], ["Ga", 0.0013, 0.8341, 0.0553], ["Ga", 0.0014, 0.3321, 0.0572], ["N", 0.0, 0.5, 0.07], ["N", 0.1667, 0.8333, 0.07], ["N", 0.0, 0.0, 0.07], ["N", 0.1667, 0.3333, 0.07], ["N", 0.3333, 0.6667, 0.07], ["N", 0.3333, 0.1667, 0.07], ["N", 0.5, 0.5, 0.07], ["N", 0.6667, 0.8333, 0.07], ["N", 0.5, 0.0, 0.07], ["N", 0.6667, 0.3333, 0.07], ["N", 0.8333, 0.6667, 0.07], ["N", 0.8333, 0.1667, 0.07], ["Ga", 0.0, 0.5, 0.1123], ["Ga", 0.1667, 0.8333, 0.1123], ["Ga", 0.0, 0.0, 0.1123], ["Ga", 0.1667, 0.3333, 0.1123], ["Ga", 0.3333, 0.6667, 0.1123], ["Ga", 0.3333, 0.1667, 0.1123], ["Ga", 0.5, 0.5, 0.1123], ["Ga", 0.6667, 0.8333, 0.1123], ["Ga", 0.5, 0.0, 0.1123], ["Ga", 0.6667, 0.3333, 0.1123], ["Ga", 0.8333, 0.6667, 0.1123], ["Ga", 0.8333, 0.1667, 0.1123], ["N", 0.1667, 0.6667, 0.1261], ["N", 0.3333, 1.0, 0.1261], ["N", 0.1667, 0.1667, 0.1261], ["N", 0.3333, 0.5, 0.1261], ["N", 0.5, 0.8333, 0.1261], ["N", 0.5, 0.3333, 0.1261], ["N", 0.6667, 0.6667, 0.1261], ["N", 0.8333, 1.0, 0.1261], ["N", 0.6667, 0.1667, 0.1261], ["N", 0.8333, 0.5, 0.1261], ["N", 0.0, 0.8333, 0.1261], ["N", 1.0, 0.3333, 0.1261], ["Ga", 0.1667, 0.6667, 0.1684], ["Ga", 0.3333, 1.0, 0.1684], ["Ga", 0.1667, 0.1667, 0.1684], ["Ga", 0.3333, 0.5, 0.1684], ["Ga", 0.5, 0.8333, 0.1684], ["Ga", 0.5, 0.3333, 0.1684], ["Ga", 0.6667, 0.6667, 0.1684], ["Ga", 0.8333, 1.0, 0.1684], ["Ga", 0.6667, 0.1667, 0.1684], ["Ga", 0.8333, 0.5, 0.1684], ["Ga", 0.0, 0.8333, 0.1684], ["Ga", 1.0, 0.3333, 0.1684], ["N", 0.0, 0.5, 0.1823], ["N", 0.1667, 0.8333, 0.1823], ["N", 0.0, 0.0, 0.1823], ["N", 0.1667, 0.3333, 0.1823], ["N", 0.3333, 0.6667, 0.1823], ["N", 0.3333, 0.1667, 0.1823], ["N", 0.5, 0.5, 0.1823], ["N", 0.6667, 0.8333, 0.1823], ["N", 0.5, 0.0, 0.1823], ["N", 0.6667, 0.3333, 0.1823], ["N", 0.8333, 0.6667, 0.1823], ["N", 0.8333, 0.1667, 0.1823], ["Ga", 0.0, 0.5, 0.2246], ["Ga", 0.1667, 0.8333, 0.2246], ["Ga", 0.0, 0.0, 0.2246], ["Ga", 0.1667, 0.3333, 0.2246], ["Ga", 0.3333, 0.6667, 0.2246], ["Ga", 0.3333, 0.1667, 0.2246], ["Ga", 0.5, 0.5, 0.2246], ["Ga", 0.6667, 0.8333, 0.2246], ["Ga", 0.5, 0.0, 0.2246], ["Ga", 0.6667, 0.3333, 0.2246], ["Ga", 0.8333, 0.6667, 0.2246], ["Ga", 0.8333, 0.1667, 0.2246], ["N", 0.1667, 0.6667, 0.2384], ["N", 0.3333, 1.0, 0.2384], ["N", 0.1667, 0.1667, 0.2384], ["N", 0.3333, 0.5, 0.2384], ["N", 0.5, 0.8333, 0.2384], ["N", 0.5, 0.3333, 0.2384], ["N", 0.6667, 0.6667, 0.2384], ["N", 0.8333, 1.0, 0.2384], ["N", 0.6667, 0.1667, 0.2384], ["N", 0.8333, 0.5, 0.2384], ["N", 0.0, 0.8333, 0.2384], ["N", 1.0, 0.3333, 0.2384], ["H", 0.3333, 1.0, 0.2605], ["H", 0.1667, 0.1667, 0.2605], ["H", 0.3333, 0.5, 0.2605], ["H", 0.5, 0.8333, 0.2605], ["H", 0.6667, 0.6667, 0.2605], ["H", 0.6667, 0.1667, 0.2605], ["H", 0.8333, 0.5, 0.2605], ["H", 0.0, 0.8333, 0.2605], ["H", 1.0, 0.3333, 0.2605], ["O", 0.9388, 0.9878, 0.7645], ["Y", 0.7735, 0.7181, 0.8684], ["O", 0.8161, 0.1529, 0.6488], ["Y", 0.1383, 0.0891, 0.7346], ["O", 0.4975, 0.1026, 0.6925], ["Dy", 0.8592, 0.5764, 0.6732], ["O", 0.7672, 0.027, 0.9143], ["O", 0.2689, 0.275, 0.7665], ["O", 0.5524, 0.5872, 0.9609], ["O", 0.5848, 0.5976, 0.8391], ["O", 0.4471, 0.5759, 0.7145], ["O", 0.9869, 0.4874, 0.6476], ["Y", 0.1917, 0.6188, 0.6703], ["O", 0.7903, 0.406, 0.8004], ["O", 0.7653, 0.2017, 0.7111], ["O", 0.2066, 0.8982, 0.9574], ["Y", 0.6778, 0.1531, 0.9355], ["Y", 0.8067, 0.063, 0.7392], ["O", 0.2018, 0.9591, 0.7102], ["O", 0.2209, 0.6654, 0.7622], ["O", 0.1234, 0.7483, 0.8178], ["Y", 0.0226, 0.5187, 0.8013], ["N", 0.9996, 0.158, 0.8545], ["O", 0.5778, 0.6035, 0.7719], ["O", 0.1308, 0.0597, 0.8161], ["Y", 0.4302, 0.6876, 0.8668], ["O", 0.1468, 0.3533, 0.9569], ["O", 0.8283, 0.7567, 0.819], ["Dy", 0.3545, 0.5047, 0.9353], ["O", 0.3295, 0.2501, 0.7056], ["O", 0.3145, 0.7846, 0.7044], ["N", 0.6724, 0.4792, 0.7106], ["O", 0.1605, 0.4076, 0.6759], ["Y", 0.7829, 0.3856, 0.741], ["Y", 0.4567, 0.4057, 0.7383], ["Dy", 0.8764, 0.9115, 0.6739], ["O", 0.2171, 0.5279, 0.9022], ["O", 0.3337, 0.823, 0.8751], ["O", 0.4446, 0.392, 0.9124], ["Y", 0.0955, 0.3824, 0.8654], ["O", 0.7658, 0.0389, 0.8138], ["Dy", 0.2228, 0.2584, 0.6666], ["Y", 0.1172, 0.0554, 0.8644], ["O", 0.4471, 0.0489, 0.8157], ["O", 0.9201, 0.7743, 0.7021], ["O", 0.3204, 0.4536, 0.8556], ["O", 0.0104, 0.5048, 0.8482], ["Y", 0.783, 0.0696, 0.8667], ["O", 0.4651, 0.0621, 0.9137], ["Y", 0.9977, 0.16, 0.8041], ["Y", 0.5305, 0.3083, 0.675], ["Y", 0.4284, 0.049, 0.7365], ["O", 0.8684, 0.646, 0.9603], ["O", 0.9843, 0.5244, 0.7063], ["Y", 0.0044, 0.8304, 0.9307], ["Y", 0.5243, 0.6394, 0.67], ["O", 0.089, 0.6884, 0.9157], ["O", 0.0058, 0.8317, 0.8754], ["Dy", 0.3414, 0.1664, 0.9251], ["O", 0.528, 0.9393, 0.7589], ["O", 0.7042, 0.3774, 0.6472], ["N", 0.2314, 0.9575, 0.7665], ["O", 0.9241, 0.9594, 0.9608], ["Dy", 0.346, 0.8268, 0.9298], ["N", 0.4195, 0.711, 0.8163], ["O", 0.1224, 0.3889, 0.8098], ["N", 0.4484, 0.4383, 0.6495], ["O", 0.3695, 0.665, 0.645], ["O", 0.3466, 0.1634, 0.8707], ["Dy", 0.0556, 0.4887, 0.9335], ["O", 0.2751, 0.6418, 0.9601], ["Dy", 0.4188, 0.7286, 0.7374], ["Y", 0.3298, 0.8353, 0.7964], ["O", 0.1192, 0.0698, 0.9139], ["Dy", 0.4552, 0.0487, 0.8646], ["Dy", 0.1028, 0.7427, 0.7322], ["O", 0.476, 0.3578, 0.8154], ["Y", 0.4856, 0.396, 0.8644], ["N", 0.5552, 0.9503, 0.9608], ["Dy", 0.296, 0.9636, 0.6692], ["Y", 0.7629, 0.6919, 0.735], ["Y", 0.6787, 0.1776, 0.8044], ["Dy", 0.63, 0.0143, 0.6746], ["O", 0.6614, 0.8438, 0.8604], ["O", 0.1422, 0.7765, 0.6469], ["O", 0.6848, 0.8743, 0.7084], ["Y", 0.9863, 0.1545, 0.9331], ["O", 0.3365, 0.2539, 0.9648], ["O", 0.0429, 0.0549, 0.646], ["O", 0.4813, 0.7248, 0.9149], ["O", 0.5474, 0.2549, 0.7588], ["O", 0.8567, 0.2397, 0.7693], ["Y", 0.6504, 0.8073, 0.812], ["Dy", 0.3386, 0.1559, 0.796], ["Y", 0.02, 0.849, 0.7932], ["O", 0.946, 0.3071, 0.9059], ["O", 0.472, 0.9695, 0.6438], ["Dy", 0.9401, 0.3103, 0.6809], ["O", 0.3368, 0.151, 0.6461], ["N", 0.9011, 0.6457, 0.7625], ["Y", 0.1044, 0.7055, 0.8673], ["O", 0.8628, 0.2166, 0.9628], ["O", 0.6703, 0.1724, 0.8539], ["O", 0.6591, 0.3295, 0.9568], ["O", 0.6723, 0.852, 0.6487], ["O", 0.7778, 0.7442, 0.9159], ["Dy", 0.6704, 0.8356, 0.9394], ["Y", 0.6922, 0.5339, 0.8028], ["Dy", 0.3554, 0.4851, 0.808], ["O", 0.9852, 0.1153, 0.7052], ["O", 0.6976, 0.504, 0.8837], ["O", 0.8182, 0.7108, 0.6461], ["Dy", 0.6749, 0.5159, 0.9313]]}, "structure_after_r2scan": {"lattice_angstrom": [[9.567, 5.524, 0.0], [-9.567, 5.524, 0.0], [0.0, 0.0, 46.258]], "sites_fractional": [["Ga", 0.997, 0.4984, 0.6066], ["Ga", 0.1618, 0.8206, 0.6068], ["Ga", 0.0061, 0.0027, 0.6068], ["Ga", 0.1679, 0.3353, 0.599], ["Ga", 0.3415, 0.6671, 0.6057], ["Ga", 0.3374, 0.1634, 0.6065], ["Ga", 0.4945, 0.4853, 0.6109], ["Ga", 0.6666, 0.8305, 0.6082], ["Ga", 0.4982, 0.995, 0.6052], ["Ga", 0.6733, 0.3354, 0.6084], ["Ga", 0.8302, 0.6709, 0.6068], ["Ga", 0.8284, 0.1578, 0.6077], ["N", 0.1687, 0.6589, 0.5924], ["N", 0.3279, 0.9924, 0.5928], ["N", 0.1722, 0.1691, 0.5922], ["N", 0.3368, 0.4983, 0.592], ["N", 0.5046, 0.8325, 0.5917], ["N", 0.5038, 0.3279, 0.5931], ["N", 0.6584, 0.66, 0.5938], ["N", 0.8353, 0.9964, 0.5933], ["N", 0.6675, 0.1661, 0.5933], ["N", 0.8346, 0.5042, 0.5929], ["N", 0.0021, 0.834, 0.5929], ["N", 0.9955, 0.3283, 0.5934], ["Ga", 0.1672, 0.6659, 0.5505], ["Ga", 0.3323, 0.9987, 0.5507], ["Ga", 0.1676, 0.1653, 0.5496], ["Ga", 0.3365, 0.5019, 0.5499], ["Ga", 0.5014, 0.8335, 0.5502], ["Ga", 0.5012, 0.3335, 0.5512], ["Ga", 0.6648, 0.6656, 0.5516], ["Ga", 0.8328, 0.9989, 0.551], ["Ga", 0.6666, 0.1674, 0.551], ["Ga", 0.8327, 0.5008, 0.5509], ["Ga", 0.0001, 0.833, 0.5508], ["Ga", 0.9974, 0.3327, 0.55], ["N", 0.0, 0.5, 0.5366], ["N", 0.1667, 0.8333, 0.5366], ["N", 0.0, 0.0, 0.5366], ["N", 0.1667, 0.3333, 0.5366], ["N", 0.3333, 0.6667, 0.5366], ["N", 0.3333, 0.1667, 0.5366], ["N", 0.5, 0.5, 0.5366], ["N", 0.6667, 0.8333, 0.5366], ["N", 0.5, 0.0, 0.5366], ["N", 0.6667, 0.3333, 0.5366], ["N", 0.8333, 0.6667, 0.5366], ["N", 0.8333, 0.1667, 0.5366], ["Ga", 0.0, 0.5, 0.4943], ["Ga", 0.1667, 0.8333, 0.4943], ["Ga", 0.0, 0.0, 0.4943], ["Ga", 0.1667, 0.3333, 0.4943], ["Ga", 0.3333, 0.6667, 0.4943], ["Ga", 0.3333, 0.1667, 0.4943], ["Ga", 0.5, 0.5, 0.4943], ["Ga", 0.6667, 0.8333, 0.4943], ["Ga", 0.5, 0.0, 0.4943], ["Ga", 0.6667, 0.3333, 0.4943], ["Ga", 0.8333, 0.6667, 0.4943], ["Ga", 0.8333, 0.1667, 0.4943], ["N", 0.1667, 0.6667, 0.4804], ["N", 0.3333, 1.0, 0.4804], ["N", 0.1667, 0.1667, 0.4804], ["N", 0.3333, 0.5, 0.4804], ["N", 0.5, 0.8333, 0.4804], ["N", 0.5, 0.3333, 0.4804], ["N", 0.6667, 0.6667, 0.4804], ["N", 0.8333, 1.0, 0.4804], ["N", 0.6667, 0.1667, 0.4804], ["N", 0.8333, 0.5, 0.4804], ["N", 0.0, 0.8333, 0.4804], ["N", 1.0, 0.3333, 0.4804], ["Ga", 0.1667, 0.6667, 0.4381], ["Ga", 0.3333, 1.0, 0.4381], ["Ga", 0.1667, 0.1667, 0.4381], ["Ga", 0.3333, 0.5, 0.4381], ["Ga", 0.5, 0.8333, 0.4381], ["Ga", 0.5, 0.3333, 0.4381], ["Ga", 0.6667, 0.6667, 0.4381], ["Ga", 0.8333, 1.0, 0.4381], ["Ga", 0.6667, 0.1667, 0.4381], ["Ga", 0.8333, 0.5, 0.4381], ["Ga", 0.0, 0.8333, 0.4381], ["Ga", 1.0, 0.3333, 0.4381], ["N", 0.0, 0.5, 0.4243], ["N", 0.1667, 0.8333, 0.4243], ["N", 0.0, 0.0, 0.4243], ["N", 0.1667, 0.3333, 0.4243], ["N", 0.3333, 0.6667, 0.4243], ["N", 0.3333, 0.1667, 0.4243], ["N", 0.5, 0.5, 0.4243], ["N", 0.6667, 0.8333, 0.4243], ["N", 0.5, 0.0, 0.4243], ["N", 0.6667, 0.3333, 0.4243], ["N", 0.8333, 0.6667, 0.4243], ["N", 0.8333, 0.1667, 0.4243], ["Ga", 0.0, 0.5, 0.382], ["Ga", 0.1667, 0.8333, 0.382], ["Ga", 0.0, 0.0, 0.382], ["Ga", 0.1667, 0.3333, 0.382], ["Ga", 0.3333, 0.6667, 0.382], ["Ga", 0.3333, 0.1667, 0.382], ["Ga", 0.5, 0.5, 0.382], ["Ga", 0.6667, 0.8333, 0.382], ["Ga", 0.5, 0.0, 0.382], ["Ga", 0.6667, 0.3333, 0.382], ["Ga", 0.8333, 0.6667, 0.382], ["Ga", 0.8333, 0.1667, 0.382], ["N", 0.1667, 0.6667, 0.3681], ["N", 0.3333, 1.0, 0.3681], ["N", 0.1667, 0.1667, 0.3681], ["N", 0.3333, 0.5, 0.3681], ["N", 0.5, 0.8333, 0.3681], ["N", 0.5, 0.3333, 0.3681], ["N", 0.6667, 0.6667, 0.3681], ["N", 0.8333, 1.0, 0.3681], ["N", 0.6667, 0.1667, 0.3681], ["N", 0.8333, 0.5, 0.3681], ["N", 0.0, 0.8333, 0.3681], ["N", 1.0, 0.3333, 0.3681], ["H", 0.3333, 1.0, 0.3461], ["H", 0.1667, 0.1667, 0.3461], ["H", 0.3333, 0.5, 0.3461], ["H", 0.5, 0.8333, 0.3461], ["H", 0.6667, 0.6667, 0.3461], ["H", 0.6667, 0.1667, 0.3461], ["H", 0.8333, 0.5, 0.3461], ["H", 0.0, 0.8333, 0.3461], ["H", 1.0, 0.3333, 0.3461], ["Ga", 0.9976, 0.505, 0.0085], ["Ga", 0.1757, 0.8479, 0.9965], ["Ga", 0.9856, 0.9909, 0.9992], ["Ga", 0.1655, 0.3307, 0.9975], ["Ga", 0.323, 0.6596, 0.9992], ["Ga", 0.3341, 0.1781, 0.9996], ["Ga", 0.5114, 0.5123, 0.9992], ["Ga", 0.6541, 0.8506, 0.0015], ["Ga", 0.5062, 0.9904, 0.9991], ["Ga", 0.6619, 0.3282, 0.9976], ["Ga", 0.8383, 0.668, 0.9983], ["Ga", 0.8373, 0.1752, 0.0008], ["N", 0.1646, 0.6751, 0.0135], ["N", 0.3435, 0.01, 0.0118], ["N", 0.1559, 0.1615, 0.013], ["N", 0.3339, 0.4967, 0.0121], ["N", 0.4812, 0.8197, 0.0174], ["N", 0.5063, 0.3431, 0.0136], ["N", 0.6759, 0.683, 0.0127], ["N", 0.8298, 0.006, 0.0148], ["N", 0.6661, 0.1672, 0.0136], ["N", 0.8257, 0.4958, 0.0143], ["N", 0.0044, 0.8348, 0.0128], ["N", 0.0066, 0.3411, 0.0147], ["Ga", 0.1694, 0.6709, 0.0564], ["Ga", 0.3354, 0.0017, 0.0547], ["Ga", 0.1647, 0.1658, 0.0553], ["Ga", 0.3336, 0.4993, 0.0551], ["Ga", 0.4979, 0.832, 0.0578], ["Ga", 0.5013, 0.3349, 0.0555], ["Ga", 0.6682, 0.6694, 0.0553], ["Ga", 0.8332, 0.0005, 0.0564], ["Ga", 0.666, 0.1669, 0.0556], ["Ga", 0.8294, 0.499, 0.0568], ["Ga", 0.0012, 0.8336, 0.0552], ["Ga", 0.0013, 0.3324, 0.057], ["N", 0.0, 0.5, 0.07], ["N", 0.1667, 0.8333, 0.07], ["N", 0.0, 0.0, 0.07], ["N", 0.1667, 0.3333, 0.07], ["N", 0.3333, 0.6667, 0.07], ["N", 0.3333, 0.1667, 0.07], ["N", 0.5, 0.5, 0.07], ["N", 0.6667, 0.8333, 0.07], ["N", 0.5, 0.0, 0.07], ["N", 0.6667, 0.3333, 0.07], ["N", 0.8333, 0.6667, 0.07], ["N", 0.8333, 0.1667, 0.07], ["Ga", 0.0, 0.5, 0.1123], ["Ga", 0.1667, 0.8333, 0.1123], ["Ga", 0.0, 0.0, 0.1123], ["Ga", 0.1667, 0.3333, 0.1123], ["Ga", 0.3333, 0.6667, 0.1123], ["Ga", 0.3333, 0.1667, 0.1123], ["Ga", 0.5, 0.5, 0.1123], ["Ga", 0.6667, 0.8333, 0.1123], ["Ga", 0.5, 0.0, 0.1123], ["Ga", 0.6667, 0.3333, 0.1123], ["Ga", 0.8333, 0.6667, 0.1123], ["Ga", 0.8333, 0.1667, 0.1123], ["N", 0.1667, 0.6667, 0.1261], ["N", 0.3333, 1.0, 0.1261], ["N", 0.1667, 0.1667, 0.1261], ["N", 0.3333, 0.5, 0.1261], ["N", 0.5, 0.8333, 0.1261], ["N", 0.5, 0.3333, 0.1261], ["N", 0.6667, 0.6667, 0.1261], ["N", 0.8333, 1.0, 0.1261], ["N", 0.6667, 0.1667, 0.1261], ["N", 0.8333, 0.5, 0.1261], ["N", 0.0, 0.8333, 0.1261], ["N", 1.0, 0.3333, 0.1261], ["Ga", 0.1667, 0.6667, 0.1684], ["Ga", 0.3333, 1.0, 0.1684], ["Ga", 0.1667, 0.1667, 0.1684], ["Ga", 0.3333, 0.5, 0.1684], ["Ga", 0.5, 0.8333, 0.1684], ["Ga", 0.5, 0.3333, 0.1684], ["Ga", 0.6667, 0.6667, 0.1684], ["Ga", 0.8333, 1.0, 0.1684], ["Ga", 0.6667, 0.1667, 0.1684], ["Ga", 0.8333, 0.5, 0.1684], ["Ga", 0.0, 0.8333, 0.1684], ["Ga", 1.0, 0.3333, 0.1684], ["N", 0.0, 0.5, 0.1823], ["N", 0.1667, 0.8333, 0.1823], ["N", 0.0, 0.0, 0.1823], ["N", 0.1667, 0.3333, 0.1823], ["N", 0.3333, 0.6667, 0.1823], ["N", 0.3333, 0.1667, 0.1823], ["N", 0.5, 0.5, 0.1823], ["N", 0.6667, 0.8333, 0.1823], ["N", 0.5, 0.0, 0.1823], ["N", 0.6667, 0.3333, 0.1823], ["N", 0.8333, 0.6667, 0.1823], ["N", 0.8333, 0.1667, 0.1823], ["Ga", 0.0, 0.5, 0.2246], ["Ga", 0.1667, 0.8333, 0.2246], ["Ga", 0.0, 0.0, 0.2246], ["Ga", 0.1667, 0.3333, 0.2246], ["Ga", 0.3333, 0.6667, 0.2246], ["Ga", 0.3333, 0.1667, 0.2246], ["Ga", 0.5, 0.5, 0.2246], ["Ga", 0.6667, 0.8333, 0.2246], ["Ga", 0.5, 0.0, 0.2246], ["Ga", 0.6667, 0.3333, 0.2246], ["Ga", 0.8333, 0.6667, 0.2246], ["Ga", 0.8333, 0.1667, 0.2246], ["N", 0.1667, 0.6667, 0.2384], ["N", 0.3333, 1.0, 0.2384], ["N", 0.1667, 0.1667, 0.2384], ["N", 0.3333, 0.5, 0.2384], ["N", 0.5, 0.8333, 0.2384], ["N", 0.5, 0.3333, 0.2384], ["N", 0.6667, 0.6667, 0.2384], ["N", 0.8333, 1.0, 0.2384], ["N", 0.6667, 0.1667, 0.2384], ["N", 0.8333, 0.5, 0.2384], ["N", 0.0, 0.8333, 0.2384], ["N", 1.0, 0.3333, 0.2384], ["H", 0.3333, 1.0, 0.2605], ["H", 0.1667, 0.1667, 0.2605], ["H", 0.3333, 0.5, 0.2605], ["H", 0.5, 0.8333, 0.2605], ["H", 0.6667, 0.6667, 0.2605], ["H", 0.6667, 0.1667, 0.2605], ["H", 0.8333, 0.5, 0.2605], ["H", 0.0, 0.8333, 0.2605], ["H", 1.0, 0.3333, 0.2605], ["O", 0.9474, 0.9761, 0.7643], ["Y", 0.7708, 0.702, 0.8683], ["O", 0.8151, 0.1464, 0.6476], ["Y", 0.1478, 0.0692, 0.7361], ["O", 0.4998, 0.0916, 0.6936], ["Dy", 0.8479, 0.5602, 0.6744], ["O", 0.7648, 0.0072, 0.9148], ["O", 0.2755, 0.2557, 0.768], ["O", 0.5529, 0.5696, 0.96], ["O", 0.5784, 0.5745, 0.8402], ["O", 0.4556, 0.5631, 0.7169], ["O", 0.9834, 0.4898, 0.6463], ["Y", 0.1863, 0.6167, 0.6699], ["O", 0.7886, 0.3818, 0.797], ["O", 0.776, 0.1905, 0.7101], ["O", 0.2088, 0.8832, 0.9567], ["Y", 0.6772, 0.1282, 0.9372], ["Y", 0.8333, 0.0575, 0.7363], ["O", 0.1989, 0.9367, 0.7096], ["O", 0.1914, 0.6284, 0.7639], ["O", 0.1119, 0.7221, 0.8184], ["Y", 0.0228, 0.4922, 0.8008], ["N", 0.9927, 0.1285, 0.8551], ["O", 0.573, 0.5741, 0.7736], ["O", 0.1327, 0.0394, 0.8167], ["Y", 0.4208, 0.6559, 0.8673], ["O", 0.1448, 0.336, 0.9569], ["O", 0.8224, 0.741, 0.8193], ["Dy", 0.3525, 0.4777, 0.9359], ["O", 0.3269, 0.2341, 0.7067], ["O", 0.3119, 0.7618, 0.7068], ["N", 0.6682, 0.4553, 0.7124], ["O", 0.1536, 0.3974, 0.6719], ["Y", 0.7698, 0.3534, 0.7432], ["Y", 0.457, 0.3864, 0.7395], ["Dy", 0.8755, 0.8914, 0.6739], ["O", 0.2141, 0.5033, 0.9027], ["O", 0.3231, 0.793, 0.8753], ["O", 0.4483, 0.3704, 0.9125], ["Y", 0.0923, 0.3552, 0.8653], ["O", 0.7569, 0.0129, 0.8145], ["Dy", 0.1993, 0.2314, 0.6702], ["Y", 0.1185, 0.035, 0.8648], ["O", 0.4402, 0.0181, 0.8172], ["O", 0.9115, 0.7507, 0.703], ["O", 0.3167, 0.419, 0.8564], ["O", 0.0091, 0.478, 0.848], ["Y", 0.7776, 0.0479, 0.867], ["O", 0.463, 0.0283, 0.9156], ["Y", 0.9902, 0.1315, 0.8046], ["Y", 0.5243, 0.3004, 0.6758], ["Y", 0.4196, 0.0103, 0.7364], ["O", 0.8667, 0.6331, 0.9607], ["O", 0.9893, 0.5197, 0.7041], ["Y", 0.0032, 0.8124, 0.9306], ["Y", 0.5126, 0.6351, 0.6715], ["O", 0.0872, 0.6653, 0.9163], ["O", 0.0043, 0.8119, 0.8762], ["Dy", 0.3425, 0.1419, 0.9256], ["O", 0.4995, 0.8924, 0.7609], ["O", 0.7001, 0.3582, 0.6482], ["N", 0.2261, 0.9333, 0.7667], ["O", 0.9248, 0.9446, 0.9608], ["Dy", 0.3261, 0.7899, 0.9276], ["N", 0.4051, 0.676, 0.8164], ["O", 0.1193, 0.3593, 0.8102], ["N", 0.4612, 0.443, 0.6505], ["O", 0.3655, 0.6627, 0.645], ["O", 0.3491, 0.1375, 0.8724], ["Dy", 0.0492, 0.459, 0.9338], ["O", 0.2727, 0.6235, 0.9605], ["Dy", 0.3878, 0.6861, 0.7412], ["Y", 0.319, 0.8072, 0.7979], ["O", 0.1211, 0.0522, 0.9142], ["Dy", 0.4527, 0.0203, 0.8656], ["Dy", 0.0878, 0.7205, 0.7324], ["O", 0.4853, 0.3325, 0.8164], ["Y", 0.4905, 0.3713, 0.8648], ["N", 0.5841, 0.9332, 0.9664], ["Dy", 0.3029, 0.964, 0.6687], ["Y", 0.7518, 0.6708, 0.7356], ["Y", 0.6719, 0.1522, 0.8044], ["Dy", 0.6372, 0.0094, 0.6749], ["O", 0.6497, 0.8205, 0.8613], ["O", 0.1538, 0.7783, 0.6461], ["O", 0.7057, 0.8735, 0.7069], ["Y", 0.9855, 0.1334, 0.933], ["O", 0.3339, 0.2401, 0.9636], ["O", 0.0366, 0.042, 0.6456], ["O", 0.4737, 0.7013, 0.915], ["O", 0.5441, 0.2146, 0.76], ["O", 0.8533, 0.2101, 0.7696], ["Y", 0.6382, 0.7813, 0.8126], ["Dy", 0.3403, 0.1311, 0.7966], ["Y", 0.0159, 0.8285, 0.7937], ["O", 0.9433, 0.2831, 0.9052], ["O", 0.4809, 0.9725, 0.6439], ["Dy", 0.9347, 0.3148, 0.6776], ["O", 0.3301, 0.1484, 0.6466], ["N", 0.8917, 0.6297, 0.7633], ["Y", 0.0935, 0.6773, 0.8673], ["O", 0.8696, 0.2149, 0.9622], ["O", 0.6657, 0.1521, 0.8538], ["O", 0.6553, 0.3099, 0.9569], ["O", 0.6718, 0.8408, 0.6487], ["O", 0.7781, 0.7251, 0.9157], ["Dy", 0.666, 0.8101, 0.9381], ["Y", 0.6967, 0.5165, 0.8035], ["Dy", 0.3532, 0.4524, 0.8093], ["O", 0.0092, 0.1045, 0.7041], ["O", 0.704, 0.4894, 0.8836], ["O", 0.8298, 0.7045, 0.6458], ["Dy", 0.6752, 0.4967, 0.9312]]}, "definitions": "The barrier for holes is the channel's valence edge less the insulator's, and that for electrons is the insulator's conduction edge less the channel's. By our own rule, the glass's valence edge passes over one filled level for every 20 anions, which in oxides usually puts it 0.2 to 0.7 eV under the highest, and with nitrogen can put it further. Its conduction edge passes over up to as many empty levels that are spread over fewer than ten atoms.", "run_times": ["r²SCAN and HSE06 on the channel's crystal in our DFT code (4 atoms): 11 s on 16 vCPUs (Intel Xeon).", "melt, quench and vibrations of the glass with PET-MAD, 6 runs (97 atoms): 1,072 to 1,913 s each on 4 vCPUs (AMD EPYC, Intel Xeon).", "r²SCAN relaxation of the glass in our DFT code, 6 runs (97 atoms): 138 to 640 s each on 16 vCPUs (AMD EPYC, Intel Xeon).", "levels of the glass in our DFT code, once with HSE06 and twice with dielectric-dependent PBE0, 6 runs (97 atoms): 222 to 451 s each on 16 vCPUs (AMD EPYC, Intel Xeon).", "melt and quench of the insulator on the channel with PET-MAD, 10 runs (281 atoms): 1,366 to 1,872 s each on 16 vCPUs (AMD EPYC, Intel Xeon).", "r²SCAN relaxation of the stack in our DFT code, 10 runs (371 atoms): 379 to 1,293 s each on 16 vCPUs (AMD EPYC, Intel Xeon)."]}